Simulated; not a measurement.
{"formula": "Sc2N", "space_group": "I4_1/amd", "property": "relaxed structure and formation energy", "method": {"name": "r²SCAN", "program": "dft", "known_error": "On compounds other than oxides and halides in our tests, it missed measured formation enthalpies by 0.06 eV per atom and volumes by 1.6% on average. Its competing phases and elements may have used any of our builds. Put on one zero, their energies agreed within 0.13 meV per atom in nine of ten, but about one magnetic run in fifty ended in another state."}, "notes": ["A learned potential took the relaxation's first steps, and DFT finished it. No distortion of lower symmetry was looked for, except any that an order of spins or orbitals brings, so the crystal may be unstable against one.", "The hull is built from a list of measured and predicted phases of these elements, in the same method. Most of those were relaxed by a learned potential and then loosely by DFT, which in a few left the potential's cell as it was.", "In our tests the cohesive energies of 22 transition metals missed by 0.4 eV per atom on average, and a compound carries its elements' errors in proportion.", "The states at the Fermi level are averaged over about 0.1 eV.", "The formation energy is relative to hcp Sc (ferromagnetic in r²SCAN, unlike the real metal; the moments lower that metal by about 40 meV per Sc atom) and N₂ molecules."], "caution": "Some of these results are doubtful; see the notes after them.", "structure": {"origin_choice": 2, "cell": {"a": 4.47, "c": 9.592}, "sites": [["Sc", "8e", 0, 0.25, 0.107], ["N", "4a", 0, 0.75, 0.125]], "relaxed_in": "r²SCAN", "before_relaxation": {"source": "a calculated one from the Alexandria database", "space_group": "I4_1/amd", "origin_choice": 2, "cell": {"a": 4.489, "c": 9.578}, "sites": [["Sc", "8e", 0, 0.25, 0.1078], ["N", "4a", 0, 0.75, 0.125]]}}, "values": {"formation_energy_eV_per_atom": -1.399, "energy_above_hull_meV_per_atom": 68, "cohesive_energy_eV_per_atom": 5.68, "band_gap_eV": 0.0, "states_at_fermi_level_per_eV_per_atom": 0.48, "unenhanced_sommerfeld_coefficient_mJ_per_K2_per_mol_of_atoms": 1.12, "density_g_per_cm3": 3.6, "volume_Å3_per_atom": 15.97, "magnetic_order": "ferromagnetic", "kind_of_order_is_decided_in_this_method": true, "net_moment_μB_per_formula_unit": 0.75, "dimensions_of_bonding": 3, "is_polar": false, "nearest_neighbours_Å": {"Sc–N": 2.23}, "neighbours": {"Sc": "3 N (1 at 2.23 and 2 at 2.24 Å) and 12 Sc at 3.03 to 3.54 Å", "N": "6 Sc (2 at 2.23 and 4 at 2.24 Å) [NSc₆ octahedron, angles 86 to 94°]"}, "lowest_mixture_of_other_formulas": [{"formula": "Sc6N5", "space_group": "C2/m", "share_of_atoms": 0.733, "formation_energy_eV_per_atom": -2.002, "structure_is_from": "Alexandria"}, {"formula": "Sc", "share_of_atoms": 0.267}], "energy_above_that_mixture_meV_per_atom": 68}, "notes_on_the_results": {"notes": ["Through its 3 N, Sc shares edges with 2 Sc, and corners with 11 Sc (Sc–N–Sc 90 to 180°).", "Another structure of this formula, one from OQMD in space group R-3m, lies 19 meV per atom below the crystal. That structure has a formation energy of −1.419 eV per atom and 15.9 Å³ per atom, and is listed with 3 atoms in its primitive cell. On its own mesh of k-points, that structure's gap is zero in r²SCAN.", "DFT often gives a metal weak moments that the real one lacks, so this one's may not be real."]}, "run_times": {"relaxation_and_ground_state": ["The learned potential PET-MAD, first guess at the structure, which DFT may not use (6 atoms): 11 s on 4 vCPUs (AMD EPYC).", "r²SCAN single point, 11 runs: from 4 s (6 atoms, 5×5×5 k-mesh, spin-polarised) to 29 s (6 atoms, 400 k-points, spin-polarised, light settings) on 4 vCPUs (AMD EPYC), summing to 2.5 min.", "r²SCAN single point, 2 runs (12 atoms, 216 k-points, spin-polarised, light settings): 12 to 14 s each on 16 vCPUs (AMD EPYC).", "r²SCAN relaxation (6 atoms, 400 k-points, spin-polarised, 5 steps): 9 s on 16 vCPUs (AMD EPYC).", "r²SCAN relaxation (6 atoms, 400 k-points, 4 steps): 9 s on 4 vCPUs (AMD EPYC).", "r²SCAN single point with band energies (6 atoms, 972 k-points, bands at 199 k-points, spin-polarised): 8 s on 16 vCPUs (AMD EPYC).", "Together these used 23 vCPU-minutes."]}}